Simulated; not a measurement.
{"formula": "LiAlGe", "space_group": "F-43m", "property": "point defect", "of": {"defect": "interstitial Ge"}, "method": {"name": "r²SCAN supercell at one k-point, searched from several starting structures in PBEsol, corrected for its size, and set against HSE06's band edges", "program": "VASP 6.6.1, with our DFT code for the band edges and the permittivity, and pydefect 0.10.1 for the correction"}, "notes": ["Only its likeliest places were calculated, so a lower one may have been missed. Only the nearest neighbours are listed, so longer bonds may be left out."], "caution": "Some of these results are doubtful; see the notes after them.", "values": {"host_band_gap_eV": 0.42, "stable_charges": [2, 1, 0], "further_charges_may_be_stable": true, "transition_levels": [{"charges": "+2/+1", "above_valence_band_eV": 0.37, "below_conduction_band_eV": 0.05, "kind": "shallow donor"}, {"charges": "+1/0", "above_valence_band_eV": 0.4, "below_conduction_band_eV": 0.01, "kind": "shallow donor"}], "formation_energy_with_fermi_level_at_valence_band_top_eV": {"+2": 2.6, "+1": 2.97, "0": 3.37}, "formation_energy_with_fermi_level_in_mid_gap_eV": 3.02, "growth_for_these_energies": {"favours_the_defect": "most", "chemical_potentials_from_elements_at_0_K_eV": {"Ge": 0.0}, "in_equilibrium_with": ["elemental Ge"]}, "opposite_growth": {"chemical_potentials_from_elements_at_0_K_eV": {"Ge": -0.69}, "in_equilibrium_with": ["solid LiAl from the Materials Project"], "adds_to_formation_energy_eV": 0.69}}, "structure": {"cell": {"a": 5.968}, "sites": [["Li", "4a", 0, 0, 0], ["Al", "4b", 0.5, 0.5, 0.5], ["Ge", "4c", 0.25, 0.25, 0.25]], "relaxed_in": "r²SCAN", "starting_structure": "a measured one from the Crystallography Open Database"}, "ground_state": {"method": "r²SCAN", "program": "our DFT code", "energy_above_hull_meV_per_atom": 0, "magnetic_order": "none"}, "notes_on_the_results": {"notes": ["Charges from +4 to 0 were calculated, in a supercell of 48 atoms whose images lie 10.3 Å apart. There, at one mean-value k-point, away from Γ, VASP relaxed 17 defect structures with PBEsol, and then, with r²SCAN, the best at each charge that the defect held. A relaxation stops, often at its first step in the second functional, once it is predicted to gain under 4 meV more in the first or 8 meV in the second, and that gain is counted. One that runs out of steps may have up to 50 meV left. The size correction (after Kumagai and Oba) uses a static permittivity of 16.9.", "Aligned by the mean electrostatic potential, HSE06's valence-band top lies 0.14 eV below r²SCAN's, and its conduction-band bottom level with r²SCAN's, whose gap is 0.28 eV with the supercell's settings. Unless it is said below, a deep level stays put while those edges move, so its depth changes by that edge's shift.", "The level (+2/+1) is shallow: no deeper state of its electron was found by a search that began in PBEsol, and a hydrogen-like model with a calculated band mass of 0.26 free-electron masses binds it by roughly 0.05 eV. The level (+1/0) is shallow: no deeper state of its electron was found by a search that began in PBEsol, and a hydrogen-like model with a calculated band mass of 0.26 free-electron masses binds it by roughly 0.013 eV.", "At a charge of +2, it has 4 Li at 2.68 Å, 4 Al at 2.70 Å and 6 Ge at 2.99 Å.", "At a charge of 0 it or the atoms near it can rearrange, but the best such structure that was found misses being stable by 0.31 eV where it comes nearest: it has 3 Ge at 2.56 to 2.60 Å, 3 Al at 2.64 to 2.67 Å and 1 Li at 2.77 Å, and one Li atom has moved 2.4 Å away from it.", "No run was made at a negative charge, since the search stops where PBEsol shows no level of the defect's own for more electrons, so such a state isn't ruled out.", "With the Fermi level at the valence-band top, the formation energy is 5.57 eV at a charge of +4 and 4.20 eV at +3. By these runs those charges are never stable, and in a larger cell the defect may not keep them.", "The remaining notes are on the crystal's structure and ground state.", "Learned potentials relaxed some other structures of this formula and put them higher, and DFT didn't calculate them, so one may still be lower.", "In r²SCAN, a gap as narrow as this crystal's is often half the real one, or less."], "on_the_method": {"known_error": "This sort of defect wasn't checked systematically, but donors' levels deeper than 0.1 eV were 0.4 eV from measured ones on average, and anion vacancies' 0.6 eV; formation energies were 0.5 eV off for Schottky and Frenkel pairs, nearly all in halides, and a like calculation of neutral oxygen vacancies was 0.8 eV off."}}, "run_times": {"this_property": ["Our DFT code, r²SCAN single point (3 atoms, 6×6×6 k-mesh): 4 s on 4 vCPUs (AMD EPYC).", "Our DFT code, HSE06 single point with band energies (3 atoms, 7×7×7 k-mesh, bands at 2 k-points): 19 s on 16 vCPUs (AMD EPYC).", "Our DFT code, r²SCAN single point with band energies (3 atoms, 7×7×7 k-mesh, bands at 4 k-points): 5 s on 4 vCPUs (AMD EPYC).", "Our DFT code, r²SCAN DFPT Γ-point phonons, permittivity and Born charges with their ground state (3 atoms, 7×7×7 k-mesh, 10×10×10 k-mesh for the density and further k-points of its own for the field's response): 20 s on 4 vCPUs (AMD EPYC).", "pydefect, finite-size charge corrections, 16 runs: 2 to 3 s each on 4 vCPUs, summing to 35 s.", "Its runs, timed or not, include those on the perfect crystal, and any on an element, but not those behind its hull of competing phases."]}}